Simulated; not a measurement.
{"formula": "CrTeBr", "space_group": "P3m1", "property": "one free layer's structure and bands, and the energy to peel it off the crystal", "method": {"name": "r²SCAN+rVV10, with HSE06 for the gap that is marked so", "program": "dft", "known_error": "Layers with moments or a Hubbard U are all but untested against measurement, and in our tests of r²SCAN+rVV10 on others its exfoliation energies lay within the wide scatter of measurements for three crystals and 35% under the one measurement for a fourth, the gaps of 11 monolayers were on average a fifth narrower than tunnelling spectra give on a substrate (which itself narrows them), and the ionisation energies of three dichalcogenides were within 0.15 eV of the usual values on a substrate, so that with the narrow gaps their affinities came out 0.4 to 0.6 eV too large, while wide-gap BN's ionisation energy was 1.5 eV too small. Those tests were all without HSE06."}, "notes": ["The layer is polar, so its ionisation energies and affinities are for its lower face and then its upper one, by the heights in its structure.", "The layer's other figures leave out spin–orbit coupling.", "The free layer keeps the order of spins that it has within the crystal, and no other was tried.", "The shortest contact between the crystal's layers is Te–Br.", "The layer was relaxed with about 14 Å of vacuum between its images, keeping its symmetry, and wasn't tested for distortions or unstable vibrations. Its cell is converged to about 0.3% by its stress, with any steps made between relaxations in fixed cells.", "The space group and the ground state are the bulk crystal's, as are the sizes of the errors in the later notes, though their warnings about the method hold for the layer too.", "The remaining notes are on the crystal's structure and ground state.", "Without a U, the gap in r²SCAN+rVV10 of a compound with moments on an open d shell can be several times too narrow.", "With spin–orbit coupling a gap in r²SCAN+rVV10 is usually too narrow, so it needn't be nearer the real one than the gap without.", "r²SCAN+rVV10 can choose the wrong magnetic order, or give one to a crystal that really has none."], "caution": "Some of these results are doubtful; see the notes after them.", "values": {"exfoliation_energy_meV_per_Å2": 15.4, "exfoliation_energy_meV_per_atom": 63, "layer_band_gap_eV": 0.96, "layer_gap_is_direct": false, "layer_least_direct_gap_within_one_spin_eV": 1.93, "layer_valence_top_at": "Γ", "layer_conduction_bottom_at": "a point 0.9 of the way from Γ to K", "layer_band_gap_hse06_eV": 1.28, "layer_band_gap_with_spin_orbit_eV": 0.69, "layer_ionisation_energy_eV": [5.27, 5.48], "layer_electron_affinity_eV": [4.31, 4.52], "layer_step_in_vacuum_level_eV": 0.21, "layer_magnetic_order": "ferromagnetic", "layer_net_moment_μB_per_formula_unit": 3.0, "layer_thickness_between_outermost_nuclei_Å": 3.08, "layer_strain_when_freed_percent": -0.2, "layer_spacing_in_the_crystal_Å": 6.48, "shortest_contact_between_layers_Å": 4.05}, "structure": {"free_layer": {"layer_group_in_its_standard_setting": "p3m1", "cell": {"a": 3.766, "b": 3.766, "gamma": 120.0}, "columns": ["element", "x", "y", "height_Å", "moment_within_its_sphere_μB"], "atoms": [["Cr", 0.0, 0.0, -0.018, 3.16], ["Te", 0.6667, 0.3333, 1.54, -0.23], ["Br", 0.3333, 0.6667, -1.54, -0.02]], "relaxed_in": "r²SCAN+rVV10"}, "bulk_crystal": {"cell": {"a": 3.771, "c": 6.477}, "sites": [["Cr", "1a", 0, 0, 0], ["Te", "1b", "1/3", "2/3", 0.24], ["Br", "1c", "2/3", "1/3", 0.7663]], "relaxed_in": "r²SCAN+rVV10", "starting_structure": "a calculated one from the Alexandria database"}}, "ground_state": {"method": "r²SCAN+rVV10", "program": "dft", "energy_above_hull_meV_per_atom": 0, "magnetic_order": "ferromagnetic", "kind_of_order_is_decided_in_this_method": false}, "notes_on_the_results": {"notes": ["The edges of the layer's gap belong to opposite spins.", "Where the edges lie is less sure than the gap, since other valleys may come close.", "In HSE06, by the DFT code, at the same positions and without spin–orbit coupling or a dipole correction, the layer's gap is 1.28 eV. The crystal's gap in HSE06 is 1.03 eV.", "In the DFT code's r²SCAN+rVV10, with no dipole correction, the layer's gap is 0.69 eV with spin–orbit coupling and 0.96 eV without. The run with the coupling was started with the spins along the layer's normal.", "The remaining notes are on the crystal's structure and ground state.", "The magnetic order is undecided, since the lowest states are too close to rank with confidence.", "The gap depends on the order: in r²SCAN+rVV10 and on the same k-points, another state, with opposed spins and no net moment, has a gap that is 0.24 eV wider."]}, "run_times": {"this_property": ["r²SCAN+rVV10 single point, 6 runs (3 atoms, spin-polarised): from 9 s (64 k-points, cell with vacuum) to 22 s (384 k-points) on 4 vCPUs (Intel Xeon), summing to 88 s.", "r²SCAN+rVV10 relaxation in a fixed cell, 3 runs (3 atoms, 64 k-points, spin-polarised, cell with vacuum): from 12 s (3 steps) to 38 s (4 steps) on 4 vCPUs (Intel Xeon), summing to 65 s.", "r²SCAN+rVV10 single point with band energies, 7 runs (3 atoms, spin-polarised, cell with vacuum): from 10 s (98 k-points, bands at 16 k-points) to 32 s (64 k-points, bands at 97 k-points) on 4 vCPUs (Intel Xeon), summing to 2.7 min.", "HSE06 single point with band energies, 4 runs (3 atoms, spin-polarised): from 14 s (36 k-points, bands at 6 k-points, cell with vacuum) to 27 s (144 k-points, bands at 3 k-points) on 16 vCPUs (AMD EPYC), summing to 76 s.", "PBEsol+U single point, 12 runs (3 atoms, spin-polarised): from 3 s to 8 s (both of those: 16 k-points, cell with vacuum) on 4 vCPUs, summing to 58 s.", "PBEsol+U search for the lowest filling of the orbitals, 2 runs (3 atoms, spin-polarised, light settings): 5 s (16 k-points, cell with vacuum) and 12 s (36 k-points) on 4 vCPUs.", "r²SCAN+rVV10+SOC single point with band energies (3 atoms, 98 k-points, bands at 16 k-points, cell with vacuum): 18 s on 4 vCPUs (Intel Xeon).", "r²SCAN+rVV10+SOC single point with band energies (3 atoms, 98 k-points, with a search for the band edges over many further k-points, cell with vacuum): 7 s on 16 vCPUs (Intel Xeon).", "Together these used 49 vCPU-minutes."]}}